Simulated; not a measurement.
{"formula": "Cs3LiTi7O16", "space_group": "P1", "property": "point defect", "of": {"defect": "O vacancy", "site": ["O", "1a", 0.1521, 0.4391, 0.2325]}, "method": {"name": "DD-RSH-CAM supercell at one k-point, with the atoms held where r²SCAN left them after a search in PBEsol, and corrected for its size", "program": "Our DFT code for the hybrid's energies, with VASP 6.6.1 for the search and the defect's orbitals, our DFT code for the band gap and the permittivities, and pydefect 0.10.1 for the correction", "known_error": "Seven anion vacancies' levels were 0.2 eV from measured ones on average. Those checks against measurement, and any on this hybrid's levels in the notes, took its energies from VASP, and weren't repeated with our DFT code's, which are used here."}, "notes": ["The remaining notes are on the crystal's structure and ground state.", "In a wide-gap oxide of Ti, V, Nb, Ta, Mo or W, the gap in r²SCAN is typically 0 to 15% below the measured edge of absorption, by our tests."], "caution": "Some of these results are doubtful; see the notes after them.", "structure": {"cell": {"a": 7.06, "b": 7.089, "c": 8.819, "alpha": 103.73, "beta": 89.93, "gamma": 114.7}, "sites": [["Cs", "1a", 0, 0, 0], ["Cs", "1a", 0.311, 0.6888, 1.0077], ["Cs", "1a", 0.6946, 0.318, 1.0157], ["Li", "1a", 0.0445, 0.6405, 0.3747], ["Ti", "1a", -0.0431, 0.3567, 0.6179], ["Ti", "1a", 0.2035, 0.0981, 0.6194], ["Ti", "1a", 0.285, 0.3971, 0.3735], ["Ti", "1a", 0.449, 0.8498, 0.6183], ["Ti", "1a", 0.5464, 0.145, 0.3906], ["Ti", "1a", 0.7107, 0.6037, 0.6191], ["Ti", "1a", 0.803, 0.8811, 0.3741], ["O", "1a", 0.0545, 0.1639, 0.4429], ["O", "1a", 0.1521, 0.4391, 0.2325], ["O", "1a", 0.0967, 0.272, 0.752], ["O", "1a", 0.2063, 0.5736, 0.5653], ["O", "1a", 0.3134, 0.9241, 0.4522], ["O", "1a", 0.3347, 1.0096, 0.7559], ["O", "1a", 0.3989, 0.2137, 0.2563], ["O", "1a", 0.4502, 0.3349, 0.5756], ["O", "1a", 0.5532, 0.6628, 0.4389], ["O", "1a", 0.6023, 0.7772, 0.7509], ["O", "1a", 0.6567, 0.9834, 0.2566], ["O", "1a", 0.6967, 0.0887, 0.5751], ["O", "1a", 0.7976, 0.4111, 0.4523], ["O", "1a", 0.8911, 0.7357, 0.233], ["O", "1a", 0.8667, 0.5418, 0.7556], ["O", "1a", 0.9388, 0.8413, 0.565]], "relaxed_in": "r²SCAN", "starting_structure": "a guess, made by putting other elements into another crystal's structure, and relaxing or resizing it with learned potentials"}, "values": {"host_band_gap_eV": 6.27, "stable_charges": [2, 1, 0], "further_charges_may_be_stable": true, "transition_levels": [{"charges": "+2/+1", "above_valence_band_eV": 4.33, "below_conduction_band_eV": 1.94}, {"charges": "+1/0", "above_valence_band_eV": null, "below_conduction_band_eV": null}]}, "ground_state": {"method": "r²SCAN", "program": "our DFT code", "energy_above_hull_meV_per_atom": 0, "magnetic_order": "none"}, "notes_on_the_results": {"notes": ["Charges from +2 to 0 were calculated, in a supercell of 81 atoms whose images lie 10.3 Å apart. There, at one mean-value k-point, away from Γ, VASP relaxed eight defect structures with PBEsol, and then, with r²SCAN, the best at each charge that the defect held. A relaxation stops, often at its first step in the second functional, once it is predicted to gain under 4 meV more in the first or 8 meV in the second, and that gain is counted. One that runs out of steps may have up to 50 meV left. The size correction (after Kumagai and Oba) uses a static permittivity of 9 to 55 by axis. Of three sites it is on the one that is lowest at a charge of +2, by 0.31 and 0.51 eV in PBEsol. Its other charges were started only there, and on another site its levels may differ. Of the 16 sites that O has, only three were calculated.", "VASP then ran DD-RSH-CAM on two of the defect's structures and on the perfect cell, with the atoms held. Those are the states that were stable in r²SCAN or might become so, and the hybrid hasn't tested any other charge. The valence-band top is the perfect cell's highest level, moved by r²SCAN's step from its k-point to the true top, and the gap of 6.3 eV is DD-RSH-CAM's by our DFT code. DD-RSH-CAM's share of exact exchange falls from 100% at short range to 24% at long range, which is the inverse of the crystal's electronic permittivity, and is half way between at 0.4 Å. Where a band edge is made of d levels whose shell isn't full, DD-RSH-CAM's gap can be far too wide: by 1 to 3 eV in the monoxides from MnO to NiO (Liu et al., 2020, J. Phys.: Condens. Matter 32, 015502). In our tests it is 0.7 eV too wide in TiO₂, whose shell is empty, and in LiCoO₂, whose cobalt has no moment, it is 6.5 eV where HSE06 gives 4.2. Our DFT code then ran each of VASP's DD-RSH-CAM supercells again, with its own PAW files, starting from VASP's spins, and sought no other spin. The hybrid's energies and forces, the potentials for its size corrections and the perfect cell's levels are all our DFT code's. VASP's runs give only the shapes and heights of the defect's orbitals, which decide whether a state counts, and the atoms' shares of the spin.", "As the Fermi level rises through the gap, the defect's charge goes from +2 to +1, then 0. (+2/+1) lies 4.33 eV above the valence-band top and 1.94 eV below the conduction-band bottom. (+1/0) isn't settled: at a charge of 0, a further electron may well be held like the one before it, but this method can't show by how much. It isn't known whether the defect can turn negative.", "Counting from the valence-band top, the study from r²SCAN's energies, in HSE06's gap of 4.6 eV, has (+2/+1) at 3.54 eV; (+1/0) not settled. That puts (+2/+1) 1.02 eV below HSE06's conduction-band bottom. That study's energy at a charge of +1 isn't plain r²SCAN's, whose self-interaction tends to spread a carrier. The trapped electron's energy is taken from its orbital, as calculated in the same structure without that carrier.", "At a charge of +2, its nearest Ti (at first 1.71 Å away) moves about 0.55 Å outwards, and its nearest Li (at first 2.06 Å away) moves about 0.3 Å outwards. At a charge of +1, with one unpaired electron and 91% of the atoms' spin on one Ti, its nearest Ti (at first 1.71 Å away) moves about 0.4 Å outwards, and its nearest Li (at first 2.06 Å away) moves about 0.3 Å outwards.", "At a charge of +2, DD-RSH-CAM leaves a force of 1.8 eV/Å, net of any in the perfect cell, on an atom, so that state might gain up to some tenths of an eV by relaxing. With self-interaction taken out, the study in r²SCAN traps an electron 1.02 eV from the conduction-band bottom, at a charge of +1. Methods can differ by half an eV or more on such a carrier, even on one structure.", "The remaining notes are on the crystal's structure and ground state.", "The crystal's relaxation moved far from the starting structure."]}, "run_times": {"this_property": ["Our DFT code, r²SCAN DFPT permittivity and Born charges with their ground state (27 atoms, 24 k-points, further k-points of its own for the field's response): 19 s on 16 vCPUs (AMD EPYC).", "Our DFT code, RPA@r²SCAN dielectric matrix at one q-point with its ground state (27 atoms, 2 k-points, 1,615 empty bands, 150 eV screening cutoff): 80 s on 16 vCPUs (Intel Xeon).", "Our DFT code, DD-RSH-CAM single point (27 atoms, 18 k-points): 1.9 min on 16 vCPUs (AMD EPYC).", "Our DFT code, DD-RSH-CAM's screened stand-in single point with band energies (27 atoms, 18 k-points, bands at 4 k-points): 3.5 min on 16 vCPUs (AMD EPYC).", "Our DFT code, r²SCAN single point (27 atoms, 24 k-points): 28 s on 4 vCPUs (Intel Xeon).", "Our DFT code, HSE06 single point with band energies (27 atoms, 18 k-points, bands at 4 k-points): 3.1 min on 16 vCPUs (Intel Xeon).", "Our DFT code, r²SCAN single point with band energies (27 atoms, 48 k-points, bands at 4 k-points): 10 s on 16 vCPUs (AMD EPYC).", "Our DFT code, r²SCAN DFPT Γ-point phonons, permittivity and Born charges with their ground state (27 atoms, 24 k-points, further k-points of its own for the field's response): 76 s on 16 vCPUs (AMD EPYC).", "pydefect, finite-size charge corrections, 14 runs: 2 to 5 s each on 4 vCPUs, summing to 43 s.", "Our DFT code, DD-RSH-CAM single point of a supercell, 3 runs (1 k-point): from 3.2 min (81 atoms) to 11 min (80 atoms, spin-polarised) on 4 vCPUs (Intel Xeon), summing to 25 min.", "Its runs, timed or not, include those on the perfect crystal, and the semilocal search for the defect's structures."]}}